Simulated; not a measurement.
{"formula": "CaBiSe2F", "space_group": "P4/nmm", "property": "effective masses", "method": {"name": "r²SCAN+rVV10 without spin–orbit coupling or phonons, as the bare bands' conductivity masses, averaged over each edge's carriers at 300 K", "program": "The DFT code and BoltzTraP2 26.3.1", "known_error": "In our tests on two lead chalcogenides, of whose gaps spin–orbit coupling takes much, masses without it were about four times the measured ones or more."}, "notes": ["A carrier's mass is the harmonic mean over directions.", "The distance to the next band is the least at one k-point, among the states within 0.1 eV of the edge.", "Values are capped at 50 mₑ. A heavier mass is only rough, and the interpolation's noise can make it far too light.", "Coordinates of k are in the reciprocal axes of the conventional cell.", "The remaining notes are on the crystal's structure and ground state.", "The ground state's two gaps alone don't show whether spin–orbit coupling has inverted the bands.", "Without spin–orbit coupling, the gap in r²SCAN+rVV10 of a compound of Pb, Bi or Po can be far wider than the real one, as it is in PbTe and Bi₂Te₃.", "With spin–orbit coupling a gap in r²SCAN+rVV10 is usually too narrow, unless the bands are inverted, so it needn't be nearer the real one than the gap without."], "caution": "Some of these results are doubtful; see the notes after them.", "values": {"electron_mass_mₑ": 0.19, "electron_masses_by_direction_mₑ": {"in the ab plane": 0.13, "along c": 8.0}, "electron_density_of_states_mass_mₑ": 0.95, "effective_density_of_conduction_states_at_300_K_per_cm3": 2.3e+19, "conduction_bottom_at": "near k = (0.46, 0, 0)", "distance_to_the_next_conduction_band_eV": 0.07, "hole_mass_mₑ": 0.2, "hole_masses_by_direction_mₑ": {"in the ab plane": 0.13, "along c": "over 50"}, "hole_density_of_states_mass_mₑ": 1.3, "effective_density_of_valence_states_at_300_K_per_cm3": 3.7e+19, "valence_top_at": "near k = (0.47, 0, 0.5)", "distance_to_the_next_valence_band_eV": 0.0}, "structure": {"origin_choice": 2, "cell": {"a": 4.04, "c": 14.39}, "sites": [["Ca", "2c", 0.25, 0.25, 0.0877], ["Bi", "2c", 0.25, 0.25, 0.64], ["Se", "2c", 0.25, 0.25, 0.398], ["Se", "2c", 0.25, 0.25, 0.8228], ["F", "2a", 0.75, 0.25, 0]], "relaxed_in": "r²SCAN+rVV10", "starting_structure": "a calculated one from the Alexandria database"}, "ground_state": {"method": "r²SCAN+rVV10", "program": "dft", "energy_above_hull_meV_per_atom": 48, "magnetic_order": "none"}, "notes_on_the_results": {"notes": ["Spin–orbit coupling, which is left out, takes much of HSE06's gap, so the real masses may be far from these, and even several times lighter.", "The valence band comes within 0.02 eV of its top at a point near k = (0.46, 0, 0) too.", "Holes, whose edge lies at a point near k = (0.47, 0, 0.5): 0.13 mₑ in the ab plane and over 140 along c, with a harmonic mean of 0.20. Their band comes within 0.02 eV of that edge at a point near k = (0.46, 0, 0), where the gap counts as direct. Their density-of-states mass, with all bands and valleys, is 1.29 mₑ. At the edge's own wavevector, the next band lies 0.13 eV lower. Among the states within 0.1 eV of the edge, that vertical distance falls to zero.", "Spin–orbit coupling may invert these bands, which would make these masses false."]}, "run_times": {"this_property": ["r²SCAN+rVV10 single point with band energies, 2 runs (10 atoms, 128 k-points): 11 s (bands at 2 k-points) and 19 s (bands at 33 k-points) on 4 vCPUs (AMD EPYC).", "r²SCAN+rVV10 single point with band energies, 5 runs (10 atoms, 128 k-points): from 12 s (bands at 105 k-points) to 20 s (bands at 320 k-points) on 16 vCPUs (AMD EPYC), summing to 73 s.", "BoltzTraP2, band interpolation and Boltzmann transport (10 atoms, 6 bands, 624 irreducible k-points): 19 s on 4 vCPUs (AMD EPYC).", "Together these used 23 vCPU-minutes."]}}